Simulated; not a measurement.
{"formula": "Hg3S2ICl", "space_group": "C2/m", "property": "orbital make-up of the electronic states", "method": {"name": "r²SCAN+rVV10, with Löwdin's projections of the states", "program": "our DFT code", "known_error": "In our tests on 61 crystals, our DFT code and VASP agreed within 0.05 eV on a centre and 1 point on a share nine times in ten, but another choice of orbitals often changes a share by 10 to 60% of itself, and typically moves a centre by 0.1 eV, or by 0.3 for an early metal's d and 0.7 for a metal's p."}, "notes": ["Our DFT code projects the states on free atoms' orbitals, made orthogonal by Löwdin's method, and our own script averages over energy, so counts and shares are approximate.", "A shell's centre is the mean energy of the middle 80% of its filled states, over all its element's atoms, and its marks are the means around their 10% and 90% points. Its count includes its share of the bonds, so a formally empty shell has one too.", "Energies are from the valence-band top, and states are counted down to −17 eV. A shell may have gaps between its marks, so its centre is a mean and needn't be a level. Weight in a distant band can pull a mark far out, and the centre too.", "The shares of the highest filled and the lowest empty state are means over any states that are degenerate with them. Those within 0.3 eV can differ, since a flatter band nearby can outweigh that state.", "These states are calculated without spin–orbit coupling, which would split Hg 5d and I 5p.", "The remaining notes are on the crystal's structure and ground state.", "The gap in r²SCAN+rVV10 is typically 20 to 30% too narrow, by our tests.", "With spin–orbit coupling a gap in r²SCAN+rVV10 is usually too narrow, so it needn't be nearer the real one than the gap without."], "caution": "Some of these results are doubtful; see the notes after them.", "values": {"filled_shells": {"Hg 5d": {"electrons_per_atom": 9.9, "centre_eV": -6.18, "lower_mark_eV": -7.0, "upper_mark_eV": -5.1}, "S 3p": {"electrons_per_atom": 4.7, "centre_eV": -2.7, "lower_mark_eV": null, "upper_mark_eV": -0.7}, "I 5p": {"electrons_per_atom": 5.6, "centre_eV": -1.22, "lower_mark_eV": -4.0, "upper_mark_eV": -0.2}, "Cl 3p": {"electrons_per_atom": 5.7, "centre_eV": -1.86, "lower_mark_eV": -4.2, "upper_mark_eV": -0.9}}, "shares_within_0.3_eV_of_the_valence_band_top_percent": {"I 5p": 60, "S 3p": 25, "Hg 5d": 7, "Cl 3p": 5, "the rest": 4}, "shares_within_0.3_eV_of_the_conduction_band_bottom_percent": {"S 3p": 29, "Hg 5d": 5, "Cl 3p": 2, "I 5p": 2, "the rest": 61}, "shares_of_the_highest_filled_state_percent": {"I 5p": 60, "S 3p": 27, "Hg 5d": 7, "Cl 3p": 3, "the rest": 3}, "shares_of_the_lowest_empty_state_percent": {"S 3p": 30, "Hg 5d": 6, "I 5p": 1, "Cl 3p": 1, "the rest": 62}}, "structure": {"cell": {"a": 18.52, "b": 8.884, "c": 13.189, "beta": 133.38}, "sites": [["Hg", "4e", 0.25, 0.25, 0], ["Hg", "4g", 0, 0.2157, 0], ["Hg", "4i", 0.0935, 0, 0.7157], ["Hg", "4i", 0.3846, 0, 0.7247], ["Hg", "8j", 0.2318, 0.2846, 0.7091], ["S", "8j", 0.1195, 0.2266, 0.2519], ["S", "8j", 0.1214, 0.2697, 0.7486], ["I", "4i", 0.1317, 0, 0.5023], ["I", "4i", 0.378, 0, 0.9988], ["Cl", "4i", 0.1325, 0, 0.0062], ["Cl", "4i", 0.3726, 0, 0.5024]], "relaxed_in": "r²SCAN+rVV10", "starting_structure": "a measured one from the Crystallography Open Database"}, "ground_state": {"method": "r²SCAN+rVV10", "program": "our DFT code", "energy_above_hull_meV_per_atom": 17, "magnetic_order": "none"}, "notes_on_the_results": {"notes": ["Part of S 3p lies far down, among the s bands, which pull its lower mark down to −6.6 eV, so that isn't given as a value.", "The rest of the states lies in shells that aren't named, such as most elements' outer s, or in no orbital, as between the atoms. At the conduction-band bottom it is so large that the named shells are a poor description. Most metals' empty p shells aren't projected on, so their neighbours' counts and shares take in part of that weight.", "The remaining notes are on the crystal's structure and ground state.", "Its cell's a ends 10% longer than in the measured structure from which it began, which is beyond the usual error.", "The ground state's band edges weren't searched for again with spin–orbit coupling, so its gap with that may be too wide."]}, "run_times": {"this_property": ["Our DFT code, r²SCAN+rVV10 single point with density of states (28 atoms, 4×4×4 k-mesh, 8×8×8 k-mesh for the density of states): 5.7 min on 16 vCPUs (Intel Xeon)."]}}